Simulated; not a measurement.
{"formula": "Y5Ga2Sb", "space_group": "I4/mcm", "property": "orbital make-up of the electronic states", "method": {"name": "r²SCAN, with Löwdin's projections of the states", "program": "our DFT code", "known_error": "In our tests on 61 crystals, our DFT code and VASP agreed within 0.05 eV on a centre and 1 point on a share nine times in ten, but another choice of orbitals often changes a share by 10 to 60% of itself, and typically moves a centre by 0.1 eV, or by 0.3 for an early metal's d and 0.7 for a metal's p."}, "notes": ["Our DFT code projects the states on free atoms' orbitals, made orthogonal by Löwdin's method, and our own script averages over energy, so counts and shares are approximate.", "A shell's centre is the mean energy of the middle 80% of its filled states, over all its element's atoms, and its marks are the means around their 10% and 90% points. Its count includes its share of the bonds, so a formally empty shell has one too.", "Energies are from the Fermi level, and states are counted down to −17 eV. A shell may have gaps between its marks, so its centre is a mean and needn't be a level. Weight in a distant band can pull a mark far out, and the centre too.", "Densities of states are of both spins, and are converged to about 5%, except beside narrow peaks and in dips. Those at the Fermi level are averaged over about 0.1 eV, so beside a steep edge they take in its tail.", "The rest of the states lies in shells that aren't named, such as most elements' outer s, or in no orbital, as between the atoms. Most metals' empty p shells aren't projected on, so their neighbours' counts and shares take in part of that weight.", "The d shell of Y is wide enough to take in part of the neighbours' states, so its weight in the filled states and at the Fermi level can be too high.", "These states are calculated without spin–orbit coupling, which would split Sb 5p."], "structure": {"cell": {"a": 8.081, "c": 12.99}, "sites": [["Y", "4c", 0, 0, 0], ["Y", "16l", 0.155, 0.655, 0.1422], ["Ga", "8h", 0.353, 0.853, 0], ["Sb", "4a", 0, 0, 0.25]], "relaxed_in": "r²SCAN", "starting_structure": "a calculated one from the Alexandria database"}, "values": {"filled_shells": {"Y 4d": {"electrons_per_atom": 2.0, "centre_eV": -1.78, "lower_mark_eV": -5.4, "upper_mark_eV": -0.3}, "Ga 4s": {"electrons_per_atom": 1.2, "centre_eV": -6.32, "lower_mark_eV": -7.1, "upper_mark_eV": -4.2}, "Ga 4p": {"electrons_per_atom": 2.5, "centre_eV": -1.68, "lower_mark_eV": -3.7, "upper_mark_eV": -0.7}, "Sb 5s": {"electrons_per_atom": 1.5, "centre_eV": -9.99, "lower_mark_eV": -10.1, "upper_mark_eV": -8.8}, "Sb 5p": {"electrons_per_atom": 3.9, "centre_eV": -3.27, "lower_mark_eV": -4.1, "upper_mark_eV": -1.6}}, "states_at_the_fermi_level_per_eV_per_atom": 0.74, "mean_states_per_eV_per_atom_in_ranges_from_the_fermi_level": {"−1.5 to 0 eV": 0.78, "−0.3 to 0 eV": 0.71, "0 to 0.3 eV": 1.04, "0 to 1.5 eV": 0.85}, "shares_at_the_fermi_level_percent": {"Y 4d": 78, "Ga 4p": 11, "Sb 5p": 1, "Ga 4s": 1, "the rest": 10}, "states_at_the_fermi_level_per_eV_per_atom_of_its_element": {"Y 4d": 0.92, "Ga 4s": 0.025, "Ga 4p": 0.31, "Sb 5s": 0.012, "Sb 5p": 0.069}}, "ground_state": {"method": "r²SCAN", "program": "our DFT code", "energy_above_hull_meV_per_atom": 11, "magnetic_order": "none"}, "notes_on_the_results": {"notes": ["Within 1.5 eV of the Fermi level the density of states, per eV and atom and averaged over about 0.1 eV, is highest (1.50) at −1.20 eV. It stays above half of that from −1.48 to −0.98 eV. Within 1.5 eV of the Fermi level it is lowest (0.28) at −0.65 eV."]}, "run_times": {"this_property": ["Our DFT code, r²SCAN single point with density of states (16 atoms, 6×6×6 k-mesh, 10×10×10 k-mesh for the density of states): 46 s on 16 vCPUs (AMD EPYC)."]}}